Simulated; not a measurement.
{"material": "amorphous SiO₂/largely crystalline HfO₂ with an oxide layer of 50% Rb and 50% Ta", "family": "dipole layers between amorphous silica and largely crystalline hafnia", "design": {"dopant": "Rb", "codopant": "Ta", "share": 50}, "added_cations_1e14_per_cm2": {"Rb": 3.63, "Ta": 3.63}, "method": "Learned potentials made this structure. NEP89 quenched the two films, and PET-MAD relaxed them, and then, with every mass set to 25 u, melted the middle of the stack at 5000 K, held it at 3200 K for 4.5 ps, cooled it to 1400 K in 9 ps and then to 100 K, and relaxed it. r²SCAN at 500 eV (PAW, Γ point, dipole correction) then relaxed it for up to 12 steps, towards 0.12 eV/Å. Atoms tagged 0 stayed where the potentials put them, and those tagged 2 moved as one body. The undoped stacks' and crystalline oxides' values were calculated beforehand in the DFT code, with the same PAW files. A threshold shift is the vacuum step of a blank, which is the same stack with a layer of HfO₂, less this stack's.", "check_against_measurements": "This method missed its check: for six elements, differences between mean shifts were 0.32 V off, where 0.25 was allowed and predicting no change gives 0.44. That supports a large change's direction, and not its size. The other quantities are unchecked. No measured shift was compared for Rb.", "limits": "There is no silicon channel, gate metal or fixed charge, and the layer was put at the interface by hand. The potentials have no explicit long-range electrostatics. PET-MAD's energies favour large dipoles more than r²SCAN's do, so it probably exaggerates differences between layers. The slab's free faces can set its gap. The melt's height is fixed by an assumed volume for each oxide, which the added thickness mostly repeats.", "note": "This is one small glass. Its step scatters from glass to glass by 0.6 to 1.2 V, depending on the layer, so only the mean of many is a prediction. A state's shares are as the DFT code divides it among the atoms, and another division would give other shares.", "zero_of_the_shifts": "The blank only adds HfO₂ to HfO₂, which should shift nothing, yet its vacuum step lies 0.26 ± 0.05 V from that of the stack with no layer, for an unknown cause. So the zero of these shifts is unsure by about that much, and those from the blank were mostly more negative than the measured ones.", "threshold_shift_of_all_cells_V": {"mean": -1.18, "standard_error": 0.084, "cells": 128, "mean_from_the_stack_with_no_layer": -0.916}, "r2SCAN": {"vacuum_step_hafnia_less_silica_eV": -0.955, "slab_gap_eV": 4.137, "highest_filled_state_shares": {"O": 0.92, "Si": 0.05, "Hf": 0.0, "Ta": 0.0, "Rb": 0.03}, "lowest_empty_state_shares": {"O": 0.36, "Si": 0.01, "Hf": 0.06, "Ta": 0.57, "Rb": 0.0}, "threshold_shift_V": 0.071, "largest_force_left_eV_per_angstrom": 0.557, "dopants": {"Rb": {"effective_coordination_number": 5.15, "oxygen_bond_angstrom": 2.93, "share_of_its_oxygens_on_Si": 0.22, "share_of_its_oxygens_on_Hf": 0.5}, "Ta": {"effective_coordination_number": 4.56, "oxygen_bond_angstrom": 1.924, "share_of_its_oxygens_on_Si": 0.07, "share_of_its_oxygens_on_Hf": 0.53}}, "Si_O_Si_bridges": 47, "oxygens_on_one_Si": 2, "O_O_bonds": 0}, "structure_from_the_learned_potentials": {"cell_angstrom": [10.5, 10.5, 30.0], "elements": "O Si O O O O Si O O O Si O O Si O O Si Si Si O O Si O O O Si Si O Si O O O Si O O Si Si O O Si O Si O Si O O O O Si Si O O Si O O Si O O Si O O O O O O O Si O O O Si O O O Hf O O O O O Hf O O Hf O O Hf O O O Hf O O O Hf O O O Hf O Hf O O O O O O O O O O O Hf O O Hf Hf Hf O O Hf O O Hf Hf Hf Hf Hf Hf Hf O O O Hf Hf Hf O O O O O O Hf O Ta Ta Ta O O Rb Rb O Rb O O O O O O Rb O O O Ta", "tags": "01001000101100110111010010110011010010011000100000010010000101110110111111221222111211221221211221211122211212222211212222212122211111112111121211111111111111111111", "positions_angstrom": [[7.891, 5.193, 6.589], [9.356, 1.81, 10.571], [6.822, 0.282, 8.319], [1.609, 0.13, 8.269], [1.653, 1.665, 10.573], [0.536, 1.276, 6.148], [8.693, 3.921, 7.253], [8.406, 7.182, 8.29], [3.299, 9.062, 12.433], [0.491, 7.145, 8.182], [8.981, 4.576, 10.355], [7.824, 1.839, 10.107], [2.058, 3.404, 5.639], [9.74, 7.282, 9.229], [9.703, 6.055, 10.372], [7.152, 8.914, 10.096], [4.563, 2.6, 8.527], [2.165, 10.108, 12.912], [3.444, 5.073, 11.88], [7.504, 4.458, 10.97], [5.439, 8.671, 8.022], [9.86, 9.491, 11.524], [3.94, 5.146, 5.5], [1.858, 6.798, 5.909], [3.106, 5.379, 10.276], [4.308, 0.776, 6.199], [6.271, 5.483, 10.99], [0.826, 9.492, 12.201], [6.03, 9.64, 9.172], [7.02, 7.79, 6.116], [5.8, 8.815, 12.31], [2.942, 1.016, 12.507], [7.302, 1.797, 8.585], [9.946, 8.662, 10.099], [4.41, 7.724, 5.754], [0.564, 7.515, 6.586], [7.195, 8.343, 11.616], [9.622, 7.086, 5.958], [4.414, 2.258, 5.45], [2.989, 2.163, 11.329], [9.511, 0.58, 11.579], [1.221, 1.483, 9.071], [6.127, 2.892, 8.625], [3.434, 6.524, 6.236], [5.111, 4.962, 11.979], [3.928, 3.719, 7.573], [5.436, 10.142, 5.841], [4.317, 1.161, 7.79], [8.194, 6.815, 6.71], [3.628, 3.622, 5.984], [8.135, 2.38, 7.301], [2.912, 6.024, 12.987], [0.884, 2.815, 6.568], [3.536, 6.479, 7.846], [10.108, 1.423, 9.199], [1.424, 10.497, 6.647], [8.848, 4.271, 8.814], [2.868, 0.084, 5.911], [5.616, 8.594, 6.405], [9.781, 3.33, 11.076], [0.703, 9.109, 6.329], [7.053, 6.756, 11.609], [2.871, 3.545, 12.115], [4.864, 10.092, 10.246], [10.112, 3.799, 6.48], [4.018, 2.406, 10.07], [4.056, 6.359, 9.393], [1.507, 2.741, 8.084], [5.597, 5.777, 9.523], [8.608, 8.761, 12.304], [4.466, 8.919, 11.348], [4.126, 7.701, 10.333], [8.369, 3.696, 18.901], [6.651, 8.696, 20.672], [10.143, 0.658, 23.02], [8.395, 10.042, 22.734], [10.105, 0.891, 20.851], [6.643, 9.72, 24.545], [8.394, 7.318, 22.541], [8.39, 2.068, 22.534], [10.036, 4.894, 19.271], [4.934, 1.05, 18.907], [7.033, 5.008, 16.997], [4.892, 8.572, 24.122], [10.118, 6.19, 20.936], [6.912, 0.09, 17.065], [1.391, 8.574, 24.126], [1.391, 4.796, 22.736], [3.192, 0.947, 20.878], [4.892, 10.043, 22.731], [8.392, 3.319, 24.12], [6.618, 3.476, 20.639], [8.393, 4.793, 22.734], [5.005, 9.0, 18.854], [8.39, 7.619, 20.41], [3.143, 2.027, 24.49], [3.147, 7.278, 24.498], [8.407, 6.247, 18.994], [6.642, 5.907, 23.025], [1.386, 6.007, 19.005], [10.083, 10.205, 19.07], [1.46, 0.65, 19.017], [4.89, 4.795, 22.735], [6.639, 7.279, 24.493], [6.641, 2.027, 24.488], [3.215, 6.154, 20.875], [2.17, 1.958, 16.117], [4.888, 7.32, 22.538], [4.834, 6.238, 18.8], [4.89, 2.069, 22.534], [10.138, 2.026, 24.493], [1.392, 10.044, 22.733], [3.142, 0.658, 23.019], [1.389, 7.322, 22.544], [2.95, 8.642, 20.248], [8.376, 2.342, 20.426], [8.394, 8.572, 24.124], [3.236, 4.937, 18.918], [3.141, 9.72, 24.546], [1.388, 2.071, 22.536], [4.891, 3.319, 24.12], [10.144, 9.718, 24.549], [10.139, 7.276, 24.502], [1.433, 7.324, 20.495], [10.142, 5.909, 23.028], [1.334, 2.206, 20.401], [1.39, 3.322, 24.122], [6.644, 0.656, 23.018], [3.141, 5.91, 23.027], [6.662, 10.183, 19.126], [8.36, 9.014, 18.875], [0.941, 3.329, 18.667], [6.699, 0.929, 20.816], [6.658, 4.922, 19.065], [4.922, 7.547, 20.357], [4.88, 2.413, 20.39], [6.641, 4.468, 24.548], [6.581, 6.185, 20.81], [0.262, 9.459, 17.269], [10.139, 3.44, 20.761], [3.019, 3.447, 20.335], [10.141, 4.467, 24.55], [3.369, 10.258, 19.103], [3.14, 4.468, 24.55], [1.046, 3.402, 16.698], [8.544, 4.419, 15.997], [1.393, 0.167, 16.301], [8.38, 5.56, 14.648], [2.586, 4.525, 16.973], [4.925, 6.106, 14.844], [8.493, 7.922, 16.262], [10.379, 1.499, 16.946], [4.915, 2.128, 16.295], [8.492, 1.037, 18.792], [10.426, 3.616, 15.216], [10.382, 8.643, 20.3], [8.97, 10.448, 15.177], [2.944, 10.073, 17.103], [1.781, 10.145, 14.492], [0.272, 5.514, 13.19], [4.952, 3.729, 18.741], [7.796, 2.622, 15.701], [10.029, 4.932, 17.187], [8.46, 1.023, 16.473]]}, "structure_after_r2SCAN": {"cell_angstrom": [10.5, 10.5, 30.0], "elements": "O Si O O O O Si O O O Si O O Si O O Si Si Si O O Si O O O Si Si O Si O O O Si O O Si Si O O Si O Si O Si O O O O Si Si O O Si O O Si O O Si O O O O O O O Si O O O Si O O O Hf O O O O O Hf O O Hf O O Hf O O O Hf O O O Hf O O O Hf O Hf O O O O O O O O O O O Hf O O Hf Hf Hf O O Hf O O Hf Hf Hf Hf Hf Hf Hf O O O Hf Hf Hf O O O O O O Hf O Ta Ta Ta O O Rb Rb O Rb O O O O O O Rb O O O Ta", "tags": "01001000101100110111010010110011010010011000100000010010000101110110111111221222111211221221211221211122211212222211212222212122211111112111121211111111111111111111", "positions_angstrom": [[7.891, 5.193, 6.589], [9.361, 1.808, 10.558], [6.822, 0.282, 8.319], [1.609, 0.13, 8.269], [1.639, 1.753, 10.564], [0.536, 1.276, 6.148], [8.693, 3.921, 7.253], [8.406, 7.182, 8.29], [3.303, 8.99, 12.358], [0.491, 7.145, 8.182], [9.024, 4.565, 10.355], [7.827, 1.844, 10.103], [2.058, 3.404, 5.639], [9.74, 7.282, 9.229], [9.738, 6.049, 10.352], [7.172, 8.942, 10.087], [4.563, 2.6, 8.527], [2.223, 10.103, 12.787], [3.539, 5.057, 11.913], [7.553, 4.443, 10.967], [5.439, 8.671, 8.022], [9.856, 9.501, 11.513], [3.94, 5.146, 5.5], [1.858, 6.798, 5.909], [3.143, 5.362, 10.304], [4.308, 0.776, 6.199], [6.309, 5.445, 10.952], [0.851, 9.493, 12.135], [6.03, 9.64, 9.172], [7.02, 7.79, 6.116], [5.826, 8.803, 12.295], [3.033, 0.964, 12.364], [7.302, 1.797, 8.585], [9.944, 8.662, 10.09], [4.41, 7.724, 5.754], [0.564, 7.515, 6.586], [7.211, 8.327, 11.586], [9.622, 7.086, 5.958], [4.414, 2.258, 5.45], [3.005, 2.195, 11.302], [9.495, 0.573, 11.565], [1.221, 1.483, 9.071], [6.127, 2.892, 8.625], [3.434, 6.524, 6.236], [5.181, 4.883, 11.935], [3.928, 3.719, 7.573], [5.436, 10.142, 5.841], [4.317, 1.161, 7.79], [8.194, 6.815, 6.71], [3.628, 3.622, 5.984], [8.135, 2.38, 7.301], [3.059, 6.07, 12.985], [0.884, 2.815, 6.568], [3.536, 6.479, 7.846], [10.109, 1.395, 9.189], [1.424, 10.497, 6.647], [8.848, 4.271, 8.814], [2.868, 0.084, 5.911], [5.616, 8.594, 6.405], [9.818, 3.312, 11.051], [0.703, 9.109, 6.329], [7.069, 6.75, 11.523], [2.958, 3.535, 12.153], [4.862, 10.08, 10.238], [10.112, 3.799, 6.48], [4.03, 2.417, 10.055], [4.086, 6.311, 9.382], [1.507, 2.741, 8.084], [5.622, 5.716, 9.482], [8.63, 8.715, 12.283], [4.502, 8.877, 11.314], [4.201, 7.669, 10.289], [8.868, 3.664, 18.53], [7.084, 8.629, 20.231], [10.622, 0.584, 22.591], [8.875, 9.968, 22.304], [10.623, 0.832, 20.449], [7.123, 9.646, 24.116], [8.873, 7.244, 22.112], [8.87, 1.994, 22.105], [10.547, 4.839, 18.848], [5.385, 0.975, 18.44], [7.546, 4.875, 16.598], [5.371, 8.498, 23.694], [10.608, 6.104, 20.506], [7.486, -0.004, 16.632], [1.871, 8.5, 23.697], [1.871, 4.721, 22.307], [3.617, 0.852, 20.408], [5.371, 9.969, 22.302], [8.871, 3.245, 23.691], [7.08, 3.413, 20.211], [8.872, 4.719, 22.305], [5.473, 8.924, 18.378], [8.834, 7.524, 19.991], [3.623, 1.953, 24.061], [3.626, 7.204, 24.069], [8.892, 6.191, 18.55], [7.122, 5.833, 22.596], [1.858, 6.06, 18.526], [10.461, 10.158, 18.759], [1.87, 0.638, 18.434], [5.369, 4.721, 22.306], [7.118, 7.205, 24.064], [7.121, 1.953, 24.059], [3.668, 6.064, 20.435], [2.785, 1.983, 15.847], [5.368, 7.245, 22.109], [5.298, 6.164, 18.384], [5.369, 1.994, 22.105], [10.618, 1.952, 24.064], [1.871, 9.97, 22.304], [3.621, 0.584, 22.59], [1.868, 7.247, 22.115], [3.445, 8.575, 19.836], [8.844, 2.302, 20.018], [8.873, 8.497, 23.695], [3.648, 4.83, 18.552], [3.62, 9.646, 24.117], [1.868, 1.997, 22.107], [5.37, 3.245, 23.691], [10.623, 9.644, 24.12], [10.619, 7.202, 24.073], [1.913, 7.277, 20.075], [10.621, 5.835, 22.599], [1.846, 2.176, 19.948], [1.87, 3.248, 23.693], [7.123, 0.582, 22.589], [3.62, 5.836, 22.598], [7.118, 10.139, 18.688], [8.808, 8.949, 18.507], [1.687, 3.452, 18.271], [7.149, 0.87, 20.388], [7.126, 4.848, 18.649], [5.386, 7.476, 19.916], [5.362, 2.323, 19.959], [7.121, 4.394, 24.119], [7.075, 6.119, 20.378], [0.172, 9.911, 16.722], [10.666, 3.357, 20.292], [3.539, 3.372, 20.035], [10.621, 4.393, 24.121], [3.846, 10.162, 18.664], [3.619, 4.394, 24.121], [1.612, 3.547, 16.165], [9.044, 4.334, 15.573], [1.824, 0.358, 16.146], [8.79, 5.486, 14.256], [3.144, 4.651, 16.501], [3.973, 7.188, 15.278], [8.431, 7.898, 15.746], [10.873, 1.827, 16.38], [5.54, 2.548, 15.709], [8.954, 1.005, 18.44], [11.142, 3.882, 14.649], [10.86, 8.554, 19.88], [9.286, 10.454, 14.475], [3.187, 9.726, 16.793], [1.952, 10.171, 14.369], [0.471, 6.277, 12.926], [5.394, 3.662, 18.343], [8.414, 2.528, 15.292], [10.53, 4.825, 16.777], [9.063, 0.846, 15.971]]}, "run_times": ["melt and quench of 2 cells with the learned potential PET-MAD, 64 runs (164 atoms): 2,657 to 6,683 s each on 4 vCPUs (AMD EPYC, Intel Xeon).", "r²SCAN relaxation, 128 runs (164 atoms): 102 to 1,099 s each on 16 vCPUs (AMD EPYC, Intel Xeon).", "HSE06 single point, 4 runs (164 atoms): 450 to 1,037 s each on 16 vCPUs (AMD EPYC, Intel Xeon)."]}